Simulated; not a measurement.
{"formula": "C9H9BrCuN5", "space_group": "P-1", "property": "band gap under pressure", "method": {"name": "r²SCAN+rVV10, from cells of slightly less and more volume with the shape and atoms relaxed, at 0 K", "program": "dft", "known_error": "In our tests of r²SCAN on nine mostly stiff crystals without moments, the gap's dE/d ln V was on average 1.0 eV from the measured one and its dE/dP 7 meV per GPa, though a soft crystal's error per GPa can be many times that."}, "notes": ["Its molecules, chains or layers are only weakly bound to one another, so the modulus, and any slope per GPa, is rough.", "The remaining notes are on the crystal's structure and ground state.", "r²SCAN binds monovalent Cu in halides too weakly against divalent Cu and the metal, by 0.3 to 0.5 eV for each Cu atom in our tests against measurement. So it makes the real CuCl, CuBr and CuI unstable, and halides with less Cu too stable.", "r²SCAN+rVV10 puts Cu's and Ag's filled d levels too high, so such a compound's gap is typically 0.6 to 1.1 eV too narrow, and can close."], "values": {"gap_slope_with_pressure_meV_per_GPa": -166, "gap_slope_with_log_volume_eV": 2.25, "least_direct_gap_slope_with_log_volume_eV": 2.29, "hydrostatic_bulk_modulus_GPa": 13.5}, "structure": {"cell": {"a": 7.378, "b": 7.63, "c": 9.673, "alpha": 82.15, "beta": 76.39, "gamma": 85.82}, "sites": [["Cu", "2i", 0.1655, 0.3309, 0.3854], ["C", "2i", 0.079, 0.1447, 0.6661], ["C", "2i", 0.171, 0.8127, 0.928], ["C", "2i", 0.1919, 0.1122, 0.5205], ["C", "2i", 0.1982, 0.5874, 0.1309], ["C", "2i", 0.2798, 0.7183, 0.0241], ["C", "2i", 0.3648, 0.1825, 0.4604], ["C", "2i", 0.4447, 0.327, 0.8834], ["C", "2i", 0.4634, 0.7601, 0.016], ["C", "2i", 0.4626, 0.548, 0.2218], ["N", "2i", 0.0123, 0.2109, 0.0601], ["N", "2i", 0.0644, 0.0949, 0.1576], ["N", "2i", 0.0856, 0.9939, 0.7758], ["N", "2i", 0.2357, 0.942, 0.8246], ["N", "2i", 0.287, 0.5049, 0.2287], ["H", "2i", 0.0687, 0.8313, 0.333], ["H", "2i", 0.0576, 0.5475, 0.1395], ["H", "2i", 0.1288, 0.2587, 0.701], ["H", "2i", 0.1529, 0, 0.4776], ["H", "2i", 0.3014, 0.2995, 0.8881], ["H", "2i", 0.4264, 0.2665, 0.5176], ["H", "2i", 0.4595, 0.1267, 0.3717], ["H", "2i", 0.4696, 0.5217, 0.6976], ["H", "2i", 0.4676, 0.1413, 0.0677], ["Br", "2i", 0.1611, 0.6174, 0.5912]], "relaxed_in": "r²SCAN+rVV10", "starting_structure": "a measured one from the Crystallography Open Database"}, "ground_state": {"method": "r²SCAN+rVV10", "program": "dft", "energy_above_hull_meV_per_atom": 279, "band_gap_eV": 2.5, "magnetic_order": "none"}, "notes_on_the_results": {"notes": ["With 2% less and more volume (steps of 0.02 in ln V), and the shape and atoms relaxed, the pressure changes by +0.29 and −0.25 GPa, which is a bulk modulus of 13.5 GPa. Each 1% of volume changes a by 0.37%, b by 0.40% and c by 0.31%, and the angles too.", "The r²SCAN+rVV10 gap changes by −47 meV when squeezed and by +43 meV when stretched, so dE/d ln V is 2.25 eV and dE/dP is −166.2 meV per GPa.", "The least direct gap changes by −48 meV when squeezed and by +44 meV when stretched, so its dE/d ln V is 2.29 eV and its dE/dP is −169.1 meV per GPa."]}, "run_times": {"this_property": ["r²SCAN+rVV10 relaxation in a fixed cell, 11 runs (50 atoms, 75 k-points): from 25 s (1 step) to 1.7 min (10 steps) on 16 vCPUs (AMD EPYC), summing to 12 min.", "r²SCAN+rVV10 single point with band energies, 3 runs (50 atoms, bands at 37 k-points): from 14 s (24 k-points) to 17 s (18 k-points) on 16 vCPUs (AMD EPYC), summing to 45 s.", "Together these used 3.3 vCPU-hours."]}}